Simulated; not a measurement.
{"formula": "PbCdMn2Br8", "space_group": "P2/m", "property": "magnetic ground state among collinear orders", "method": {"name": "r²SCAN+U+rVV10 (U = 1.7 eV on Mn)", "program": "dft", "known_error": "On oxides and halides with a U in our tests, it told rightly whether a magnet has a net moment or is an antiferromagnet in 158 of 184, missed measured ordered moments by 0.3 μB on average, and gave an order to 10 of 11 that really have none. Its competing phases and elements may have used any of our builds. Put on one zero, their energies agreed within 0.13 meV per atom in nine of ten, but about one magnetic run in fifty ended in another state."}, "notes": ["The moments are spins alone, and a site's is that within a sphere whose radius is about 0.4 of its atom's shortest bond.", "A label such as Br1 counts that element's sites, in the structure's order.", "The values with spin–orbit coupling rest on a further run, with no atom moved and the spins started along c. All the others leave it out.", "In our tests on five chlorides and bromides, the gap in r²SCAN with a U was up to 1.5 eV too narrow."], "caution": "Some of these results are doubtful; see the notes after them.", "structure": {"cell": {"a": 6.341, "b": 8.176, "c": 6.748, "beta": 90.44}, "sites": [["Pb", "1a", 0, 0, 0], ["Cd", "1b", 0, 0.5, 0], ["Mn", "2l", 0.5, 0.2581, 0.5], ["Br", "2m", 0.2734, 0, 0.6373], ["Br", "2n", 0.2598, 0.5, 0.6519], ["Br", "4o", 0.2607, 0.2683, 0.1661]], "relaxed_in": "r²SCAN+U+rVV10 (U = 1.7 eV on Mn)", "starting_structure": "a calculated one from the Alexandria database"}, "values": {"magnetic_order": "antiferromagnetic", "kind_of_order_is_decided_in_this_method": true, "net_moment_μB_per_formula_unit": 0.0, "site_moments_μB": {"Mn": [4.57, -4.57], "Br1": [0.03, -0.03], "Br2": [0.03, -0.03]}, "with_spin_orbit": {"sizes_of_spin_moments_μB": {"Mn": 4.57}}, "without_it_on_the_same_k_points": {"sizes_of_spin_moments_μB": {"Mn": 4.57}}, "list_of_orders": [{"order": "the ground state's order (spins opposed in none of the Mn–Mn pairs at 3.96 Å, none at 4.22 Å, none at 6.34 Å and all at 6.75 Å)", "energy_meV_per_magnetic_atom": -2.2}, {"order": "spins opposed in none of the Mn–Mn pairs at 3.96 Å, all at 4.22 Å, all at 6.34 Å and all at 6.75 Å", "energy_meV_per_magnetic_atom": -2.1}, {"order": "spins opposed in none of the Mn–Mn pairs at 3.96 Å, none at 4.22 Å, all at 6.34 Å and none at 6.75 Å", "energy_meV_per_magnetic_atom": -2.0}, {"order": "spins opposed in none of the Mn–Mn pairs at 3.96 Å, none at 4.22 Å, all at 6.34 Å and all at 6.75 Å", "energy_meV_per_magnetic_atom": -1.9}, {"order": "spins opposed in all of the Mn–Mn pairs at 3.96 Å, none at 4.22 Å, all at 6.34 Å and none at 6.75 Å", "energy_meV_per_magnetic_atom": -1.5}, {"order": "parallel spins", "energy_meV_per_magnetic_atom": 0}]}, "ground_state": {"method": "r²SCAN+U+rVV10", "program": "dft", "energy_above_hull_meV_per_atom": 61}, "notes_on_the_results": {"notes": ["By their coarse meshes of k-points, the list's energies can be several meV off.", "Spins are parallel out to 6.34 Å, and opposed in all of the Mn–Mn pairs at 6.75 Å and in none at 7.47 Å. The spins form alternating (001) layers, 6.7 Å apart.", "This is the lowest state found from 16 collinear starts. The list's distances and energies, per Mn, are from rougher runs with fewer k-points, on the structure relaxed from parallel spins. With the full k-points, and relaxed only where that promised a gain, this state lies 2.1 meV per Mn below parallel spins. Relaxing this order promised next to no gain, so its structure is the one to which the parallel start relaxed. The list leaves out further states, from −1.8 up."]}}